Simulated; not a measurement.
{"formula": "Cs2Pd3Se4", "space_group": "Fmmm", "property": "Seebeck coefficient against doping and temperature", "of": {"carriers": "electrons"}, "method": {"name": "Boltzmann equation at a constant relaxation time, on HSE06's bands with spin–orbit coupling, as our own script fitted them to its levels and r²SCAN's", "program": "The DFT code and BoltzTraP2 26.3.1", "known_error": "In our only tests with gaps over 1 eV in r²SCAN, on three oxides and TiCoSb, whose gaps reach 2.2 eV, it fell short of all 14 measured coefficients, typically by a third."}, "notes": ["BoltzTraP2 interpolated the bands from 272 k-points that symmetry leaves distinct, and misses further points near the edges by about 1 meV.", "Each mass is that of one parabolic band with as many electrons and the same conductivity or Seebeck coefficient.", "The values without an axis are for grains of all orientations side by side.", "While one sign of carrier conducts, the coefficient depends on how the relaxation time changes with energy, and not on its length. The second set of values has scattering in proportion to the density of states, which in doped crystals missed measurements by more, nearly always falling short, and sometimes had the wrong sign.", "The highest power factor is sought among the dopings of 10¹⁷ to 10²¹ per cm³ that give the coefficient the carriers' own sign, and leave the Fermi level within 0.5 eV of the gap.", "Doping only moves the Fermi level in the static crystal's bands, which is crude at 10²¹ per cm³. Phonon drag and polarons are left out, and whether the crystal can be so doped or so heated isn't calculated.", "The remaining notes are on the crystal's structure and ground state.", "The gap in r²SCAN+rVV10 is typically 20 to 30% too narrow, by our tests."], "caution": "Some of these results are doubtful; see the notes after them.", "structure": {"cell": {"a": 6.489, "b": 11.108, "c": 14.085}, "sites": [["Cs", "8i", 0, 0, 0.346], ["Pd", "4a", 0, 0, 0], ["Pd", "8e", 0.25, 0.25, 0], ["Se", "16m", 0, 0.1677, 0.1152]], "relaxed_in": "r²SCAN+rVV10", "starting_structure": "a calculated one from the Materials Project"}, "values": {"net_doping_per_cm3": [1e+18, 1e+19, 1e+20, 1e+21], "seebeck_coefficient_microvolt_per_K": {"300 K": [-622, -425, -238, -79], "600 K": [-707, -509, -312, -122], "900 K": [-742, -543, -345, -148]}, "seebeck_coefficient_with_scattering_by_density_of_states_microvolt_per_K": {"300 K": [-528, -332, -160, -63], "600 K": [-651, -453, -262, -96], "900 K": [-702, -503, -307, -118]}, "seebeck_coefficient_by_axis_microvolt_per_K": {"a": {"300 K": [-599, -402, -218, -74], "600 K": [-696, -498, -302, -119], "900 K": [-737, -538, -341, -147]}, "b": {"300 K": [-651, -453, -257, -76], "600 K": [-714, -515, -317, -120], "900 K": [-744, -546, -347, -149]}, "c": {"300 K": [-640, -442, -254, -89], "600 K": [-720, -522, -324, -128], "900 K": [-746, -548, -349, -147]}}, "conductivity_over_relaxation_time_1e18_per_ohm_m_s": {"300 K": [0.031, 0.31, 3.0, 26], "600 K": [0.027, 0.27, 2.6, 24], "900 K": [0.023, 0.23, 2.2, 20]}, "conductivity_over_relaxation_time_by_axis_1e18_per_ohm_m_s": {"a": {"300 K": [0.047, 0.46, 4.3, 32], "600 K": [0.035, 0.35, 3.4, 28], "900 K": [0.028, 0.28, 2.8, 24]}, "b": {"300 K": [0.025, 0.25, 2.6, 26], "600 K": [0.024, 0.24, 2.4, 22], "900 K": [0.021, 0.21, 2.1, 19]}, "c": {"300 K": [0.021, 0.21, 2.2, 22], "600 K": [0.021, 0.21, 2.1, 20], "900 K": [0.018, 0.18, 1.8, 17]}}, "undoped_seebeck_coefficient_microvolt_per_K": {"900 K": -177}, "undoped_seebeck_coefficient_with_scattering_by_density_of_states_microvolt_per_K": {"900 K": -122}, "undoped_seebeck_coefficient_by_axis_microvolt_per_K": {"a": {"900 K": -148}, "b": {"900 K": 147}, "c": {"900 K": -1043}}, "undoped_conductivity_over_relaxation_time_1e18_per_ohm_m_s": {"900 K": 0.00022}, "undoped_conductivity_over_relaxation_time_by_axis_1e18_per_ohm_m_s": {"a": {"900 K": 0.00029}, "b": {"900 K": 0.00027}, "c": {"900 K": 0.00011}}, "undoped_carriers_of_each_sign_per_cm3": {"900 K": 5600000000000000.0}, "fermi_level_above_the_conduction_band_bottom_eV": {"300 K": [-0.11, -0.05, 0.01, 0.12], "600 K": [-0.29, -0.18, -0.05, 0.1], "900 K": [-0.5, -0.32, -0.14, 0.07]}, "conductivity_mass_in_electron_masses": {"300 K": [0.91, 0.91, 0.93, 1.1], "600 K": [1.1, 1.1, 1.1, 1.2], "900 K": [1.2, 1.2, 1.3, 1.4]}, "seebeck_mass_in_electron_masses": {"300 K": [2.7, 2.7, 2.9, 2.7], "600 K": [2.6, 2.6, 2.6, 2.3], "900 K": [2.3, 2.3, 2.3, 2.0]}, "highest_power_factor_over_relaxation_time_1e10_W_per_m_K2_s": {"300 K": 22, "600 K": 40, "900 K": 46}, "doping_at_that_power_factor_per_cm3": {"300 K": 4e+20, "600 K": 5e+20, "900 K": 6e+20}, "seebeck_coefficient_at_that_power_factor_microvolt_per_K": {"300 K": -144, "600 K": -175, "900 K": -187}, "gap_of_these_bands_eV": 1.8}, "ground_state": {"method": "r²SCAN+rVV10", "program": "dft", "energy_above_hull_meV_per_atom": 0, "magnetic_order": "none"}, "notes_on_the_results": {"notes": ["The bands are r²SCAN's, corrected by a fit to HSE06's own levels at 50 k-points. Near the edges the fit misses a point that is left out of it by about 8 meV, on average.", "The bands have a gap of 1.80 eV, against a gap of 1.22 eV in r²SCAN with spin–orbit coupling.", "Within 0.3 eV of their bottom, the conduction bands have minima at a point near k = (0.39, 0, 1) (2 valleys) and at a point near k = (0, 0.69, 1) (2 valleys, 0.04 eV higher). Here k is in the reciprocal axes of the conventional cell. Valleys with a barrier of under 15 meV between them count as one.", "The undoped values hang on the gap, and the coefficient above all on the assumption that electrons and holes have the same relaxation time. At 900 K they hold only for a perfect crystal, since a real one's defects can outnumber so few carriers. At 900 K the coefficient can be tens of μV/K off, since the sums count no state over 18 kT from the Fermi level. At 300 and 600 K the gap is too wide for the sums to give them.", "The remaining notes are on the crystal's structure and ground state.", "An estimate puts this formula's other structure higher. It rests on a stored DFT result in the DFT code's r²SCAN, shifted by a fit to the scale of the DFT code's r²SCAN+rVV10. Only the shift depends on a structure that a learned potential relaxed."]}, "run_times": {"this_property": ["r²SCAN single point, 2 runs (9 atoms): 7 s (32 k-points) and 20 s (189 k-points) on 4 vCPUs (AMD EPYC).", "r²SCAN single point with band energies, 3 runs (9 atoms, 32 k-points): from 11 s (bands at 34 k-points) to 14 s (bands at 74 k-points) on 4 vCPUs (AMD EPYC), summing to 37 s.", "r²SCAN+SOC single point with band energies, 6 runs (9 atoms, 32 k-points): from 11 s (bands at 16 k-points) to 29 s (bands at 82 k-points) on 16 vCPUs (AMD EPYC), summing to 2.0 min.", "r²SCAN+SOC single point with band energies (9 atoms, 32 k-points, bands at 8 k-points): 25 s on 4 vCPUs (AMD EPYC).", "Gaussian-process model of a hybrid's correction to the bands, 4 runs: 1 to 2 s each on 4 vCPUs (AMD EPYC), summing to 6 s.", "HSE06+SOC single point with band energies, 4 runs (9 atoms, 3×3×3 k-mesh, light settings): from 79 s (bands at 9 k-points) to 91 s (bands at 12 k-points) on 16 vCPUs (AMD EPYC), summing to 5.6 min.", "BoltzTraP2, band interpolation and Boltzmann transport (9 atoms, 8 bands, 272 irreducible k-points): 6 s on 4 vCPUs (AMD EPYC).", "BoltzTraP2, band interpolation and search for valleys (9 atoms, 8 bands, 272 irreducible k-points): 4 s on 4 vCPUs (AMD EPYC).", "Together these used 2.2 vCPU-hours."]}}